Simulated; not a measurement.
{"series": "Crystals in I4_1/amd with 4 Li, 4 Sn and 2 X in the primitive cell: Hall coefficients", "what_changes": "the element X, and at times its site or the structure's type", "about": "These values are gathered from the members' own records, and the series may have further members that aren't given here. A pair of members is compared in the methods that have both. The methods disagree on it if two put it in opposite orders, each by more than any stated margin, and it's otherwise too close to tell if one is within that margin. Signs are counted likewise. A percentage is null where the mean size is within the margin. Agreement between methods doesn't show that they're right.", "quantities": [{"quantity": "the mean weak-field Hall coefficient at 295 K, for equal mean free paths, in 1e-10 m³/C", "methods_and_checks": ["Plane-wave PAW DFT, on perfect crystals at zero pressure, some of which may really be disordered, or stable only at another pressure or temperature. The main method is r²SCAN. Every method takes the main one's 0 K lattice. The transport is semiclassical, and the scattering isn't calculated: all states are assumed to have equal paths. The mean is a third of the Hall tensor's trace, and is negative for electrons. Our Hall coefficients missed their lab check, which was fixed beforehand for equal paths. In 15 nonmagnetic compounds at room temperature, two of them silicides and none an aluminide, the main method's differed from the measured ones by a median 59%, with one sign wrong, and 5 of 14 elements' signs were wrong too. For equal times the compounds' differed by 57%, with no sign wrong. With the phonons' own scattering they differed by 39%, with no sign wrong, in the 14 that gave a value. Most of the measurements are of films or were read off figures, and three doubtful ones were left out. Other studies of three of our worst misses, which we looked for only afterwards, differ from those used by up to tenfold and lie nearer to ours, so these figures may overstate our errors up to twofold."], "members": [{"member": "Li2CuSn2 (I4_1/amd)", "note": "In HSE06 the program warned of a possible lower state, with a gap or unpaired spins, though true metals can get that warning too. None was searched for.", "r²SCAN": 5.02, "PBEsol": 4.94, "LAK": 4.95, "HSE06": 5.47, "r²SCAN with spin–orbit coupling": 4.89}, {"member": "Li2AgSn2 (I4_1/amd)", "note": "In HSE06 the program warned of a possible lower state, with a gap or unpaired spins, though true metals can get that warning too. None was searched for.", "r²SCAN": 7.3, "PBEsol": 7.11, "LAK": 7.4, "HSE06": 7.39, "r²SCAN with spin–orbit coupling": 6.58}, {"member": "Li2AuSn2 (I4_1/amd)", "note": "In HSE06 the program warned of a possible lower state, with a gap or unpaired spins, though true metals can get that warning too. None was searched for.", "r²SCAN": 6.04, "PBEsol": 5.95, "LAK": 6.11, "HSE06": 6.31, "r²SCAN with spin–orbit coupling": 4.98}], "agreement": {"margin": 0.05, "all methods": {"on_each_member's_sign": {"agree": 3, "disagree": 0}, "on_each_pair's_order": {"agree": 3, "disagree": 0}}, "PBEsol against r²SCAN": {"on_each_member's_sign": {"agree": 3, "disagree": 0}, "on_each_pair's_order": {"agree": 3, "disagree": 0}, "mean_difference": -0.12, "mean_absolute_difference_as_percent_of_the_mean_size": 2.0, "mean_absolute_difference_in_changes_between_members_as_percent_of_their_mean_size": 4.8}, "LAK against r²SCAN": {"on_each_member's_sign": {"agree": 3, "disagree": 0}, "on_each_pair's_order": {"agree": 3, "disagree": 0}, "mean_difference": 0.0333, "mean_absolute_difference_as_percent_of_the_mean_size": 1.3, "mean_absolute_difference_in_changes_between_members_as_percent_of_their_mean_size": 7.5}, "HSE06 against r²SCAN": {"on_each_member's_sign": {"agree": 3, "disagree": 0}, "on_each_pair's_order": {"agree": 3, "disagree": 0}, "mean_difference": 0.27, "mean_absolute_difference_as_percent_of_the_mean_size": 4.4, "mean_absolute_difference_in_changes_between_members_as_percent_of_their_mean_size": 15.8}, "r²SCAN with spin–orbit coupling against r²SCAN": {"on_each_member's_sign": {"agree": 3, "disagree": 0}, "on_each_pair's_order": {"agree": 3, "disagree": 0}, "mean_difference": -0.637, "mean_absolute_difference_as_percent_of_the_mean_size": 10.4, "mean_absolute_difference_in_changes_between_members_as_percent_of_their_mean_size": 40.8}}}, {"quantity": "the mean weak-field Hall coefficient at 295 K, for equal relaxation times, in 1e-10 m³/C", "methods_and_checks": ["Plane-wave PAW DFT, on perfect crystals at zero pressure, some of which may really be disordered, or stable only at another pressure or temperature. The main method is r²SCAN. Every method takes the main one's 0 K lattice. The transport is semiclassical, and the scattering isn't calculated: all states are assumed to have equal times. The mean is a third of the Hall tensor's trace, and is negative for electrons. Our Hall coefficients missed their lab check, which was fixed beforehand for equal paths. In 15 nonmagnetic compounds at room temperature, two of them silicides and none an aluminide, the main method's differed from the measured ones by a median 59%, with one sign wrong, and 5 of 14 elements' signs were wrong too. For equal times the compounds' differed by 57%, with no sign wrong. With the phonons' own scattering they differed by 39%, with no sign wrong, in the 14 that gave a value. Most of the measurements are of films or were read off figures, and three doubtful ones were left out. Other studies of three of our worst misses, which we looked for only afterwards, differ from those used by up to tenfold and lie nearer to ours, so these figures may overstate our errors up to twofold."], "members": [{"member": "Li2CuSn2 (I4_1/amd)", "note": "In HSE06 the program warned of a possible lower state, with a gap or unpaired spins, though true metals can get that warning too. None was searched for.", "r²SCAN": 3.22, "PBEsol": 3.42, "LAK": 3.11, "HSE06": 3.53, "r²SCAN with spin–orbit coupling": 2.65}, {"member": "Li2AgSn2 (I4_1/amd)", "note": "In HSE06 the program warned of a possible lower state, with a gap or unpaired spins, though true metals can get that warning too. None was searched for.", "r²SCAN": 4.16, "PBEsol": 3.77, "LAK": 4.32, "HSE06": 4.25, "r²SCAN with spin–orbit coupling": 3.91}, {"member": "Li2AuSn2 (I4_1/amd)", "note": "In HSE06 the program warned of a possible lower state, with a gap or unpaired spins, though true metals can get that warning too. None was searched for.", "r²SCAN": 2.88, "PBEsol": 3.23, "LAK": 2.98, "HSE06": 3.07, "r²SCAN with spin–orbit coupling": 2.6}], "agreement": {"margin": 0.05, "all methods": {"on_each_member's_sign": {"agree": 3, "disagree": 0}, "on_each_pair's_order": {"agree": 2, "disagree": 0, "too_close_to_tell": 1}}, "PBEsol against r²SCAN": {"on_each_member's_sign": {"agree": 3, "disagree": 0}, "on_each_pair's_order": {"agree": 3, "disagree": 0}, "mean_difference": 0.0533, "mean_absolute_difference_as_percent_of_the_mean_size": 9.2, "mean_absolute_difference_in_changes_between_members_as_percent_of_their_mean_size": 57.8}, "LAK against r²SCAN": {"on_each_member's_sign": {"agree": 3, "disagree": 0}, "on_each_pair's_order": {"agree": 3, "disagree": 0}, "mean_difference": 0.05, "mean_absolute_difference_as_percent_of_the_mean_size": 3.6, "mean_absolute_difference_in_changes_between_members_as_percent_of_their_mean_size": 21.1}, "HSE06 against r²SCAN": {"on_each_member's_sign": {"agree": 3, "disagree": 0}, "on_each_pair's_order": {"agree": 3, "disagree": 0}, "mean_difference": 0.197, "mean_absolute_difference_as_percent_of_the_mean_size": 5.8, "mean_absolute_difference_in_changes_between_members_as_percent_of_their_mean_size": 17.2}, "r²SCAN with spin–orbit coupling against r²SCAN": {"on_each_member's_sign": {"agree": 3, "disagree": 0}, "on_each_pair's_order": {"agree": 2, "disagree": 0, "too_close_to_tell": 1}, "mean_difference": -0.367, "mean_absolute_difference_as_percent_of_the_mean_size": 10.7, "mean_absolute_difference_in_changes_between_members_as_percent_of_their_mean_size": 25.0}}}, {"quantity": "the transverse magnetoresistance at 295 K, in 10 T and for a path of 10 nm, in %", "methods_and_checks": ["Plane-wave PAW DFT, on perfect crystals at zero pressure, some of which may really be disordered, or stable only at another pressure or temperature. The main method is r²SCAN. Every method takes the main one's 0 K lattice. The transport is semiclassical, and the scattering isn't calculated: all states are assumed to have equal paths. It's a mean over three axes at right angles, and has no lab check."], "members": [{"member": "Li2CuSn2 (I4_1/amd)", "note": "In HSE06 the program warned of a possible lower state, with a gap or unpaired spins, though true metals can get that warning too. None was searched for.", "r²SCAN": 2.5, "PBEsol": 2.5, "LAK": 2.4, "HSE06": 2.2, "r²SCAN with spin–orbit coupling": 2.0}, {"member": "Li2AgSn2 (I4_1/amd)", "note": "In HSE06 the program warned of a possible lower state, with a gap or unpaired spins, though true metals can get that warning too. None was searched for.", "r²SCAN": 1.9, "PBEsol": 2.0, "LAK": 1.9, "HSE06": 1.9, "r²SCAN with spin–orbit coupling": 1.4}, {"member": "Li2AuSn2 (I4_1/amd)", "note": "In HSE06 the program warned of a possible lower state, with a gap or unpaired spins, though true metals can get that warning too. None was searched for.", "r²SCAN": 2.7, "PBEsol": 2.8, "LAK": 2.6, "HSE06": 2.6, "r²SCAN with spin–orbit coupling": 2.0}], "agreement": {"margin": 0.01, "all methods": {"on_each_member's_sign": {"agree": 3, "disagree": 0}, "on_each_pair's_order": {"agree": 2, "disagree": 0, "too_close_to_tell": 1}}, "PBEsol against r²SCAN": {"on_each_member's_sign": {"agree": 3, "disagree": 0}, "on_each_pair's_order": {"agree": 3, "disagree": 0}, "mean_difference": 0.0667, "mean_absolute_difference_as_percent_of_the_mean_size": 2.8, "mean_absolute_difference_in_changes_between_members_as_percent_of_their_mean_size": 12.5}, "LAK against r²SCAN": {"on_each_member's_sign": {"agree": 3, "disagree": 0}, "on_each_pair's_order": {"agree": 3, "disagree": 0}, "mean_difference": -0.0667, "mean_absolute_difference_as_percent_of_the_mean_size": 2.8, "mean_absolute_difference_in_changes_between_members_as_percent_of_their_mean_size": 12.5}, "HSE06 against r²SCAN": {"on_each_member's_sign": {"agree": 3, "disagree": 0}, "on_each_pair's_order": {"agree": 3, "disagree": 0}, "mean_difference": -0.133, "mean_absolute_difference_as_percent_of_the_mean_size": 5.6, "mean_absolute_difference_in_changes_between_members_as_percent_of_their_mean_size": 37.5}, "r²SCAN with spin–orbit coupling against r²SCAN": {"on_each_member's_sign": {"agree": 3, "disagree": 0}, "on_each_pair's_order": {"agree": 2, "disagree": 0, "too_close_to_tell": 1}, "mean_difference": -0.567, "mean_absolute_difference_as_percent_of_the_mean_size": 23.9, "mean_absolute_difference_in_changes_between_members_as_percent_of_their_mean_size": 25.0}}}]}